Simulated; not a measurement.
{"formula": "NaNpF6", "space_group": "Fm-3m", "property": "effective masses", "method": {"name": "r²SCAN without spin–orbit coupling or phonons, as the bare bands' conductivity masses, averaged over each edge's carriers at 300 K", "program": "The DFT code and BoltzTraP2 26.3.1"}, "notes": ["The distance to the next band is the least at one k-point, among the states within 0.1 eV of the edge.", "The masses are averaged over magnetic domains.", "A density-of-states mass is that of one band with both spins which would hold as many carriers.", "The moments are held in their order, which a real crystal may have lost at 300 K. Another order, even of nearly the same energy, can halve or double a heavy mass.", "Values are capped at 50 mₑ. A heavier mass is only rough, and the interpolation's noise can make it far too light.", "In reality an actinide's 5f bands are much changed by spin–orbit coupling and by correlation, which are left out, so the figures for any edge that is made of them are only a rough guide.", "The remaining notes are on the crystal's structure and ground state.", "A partly filled 5f shell has several states in r²SCAN, and a calculation can end in one that is up to 0.1 eV per atom above the lowest, with another gap and another ranking of the magnetic orders.", "The ground state's moments on neptunium are the spins alone, without the orbital moments that spin–orbit coupling brings. The real moments on neptunium, and their order, may be quite different, or they may vanish.", "r²SCAN puts the filled 5f levels of neptunium too high and the empty ones too low, so the real gap may be much wider than r²SCAN's, as it was by 1.5 to 2 eV in our tests of three dioxides.", "With spin–orbit coupling a gap in r²SCAN is usually too narrow, so it needn't be nearer the real one than the gap without.", "r²SCAN can choose the wrong magnetic order, or give one to a crystal that really has none."], "caution": "Some of these results are doubtful; see the notes after them.", "values": {"electron_mass_mₑ": "over 50", "electron_density_of_states_mass_mₑ": 43, "effective_density_of_conduction_states_at_300_K_per_cm3": 7.1e+21, "conduction_bottom_at": "L", "distance_to_the_next_conduction_band_of_its_spin_eV": 0.0, "distance_to_the_conduction_bottom_of_the_other_spin_eV": 0.48, "hole_mass_mₑ": "over 50", "hole_density_of_states_mass_mₑ": 18, "effective_density_of_valence_states_at_300_K_per_cm3": 1.9e+21, "valence_top_at": "L", "distance_to_the_next_valence_band_of_its_spin_eV": 0.5, "distance_to_the_valence_top_of_the_other_spin_eV": 2.82}, "structure": {"cell": {"a": 8.686}, "sites": [["Na", "4a", 0, 0, 0], ["Np", "4b", 0.5, 0.5, 0.5], ["F", "24e", 0.262, 0, 0]], "relaxed_in": "r²SCAN", "starting_structure": "a calculated one, made by putting other elements into a structure from the Materials Project or the Crystallography Open Database and relaxing it with the learned potential PET-OMat"}, "ground_state": {"method": "r²SCAN", "program": "dft", "energy_above_hull_meV_per_atom": 0, "magnetic_order": "ferromagnetic", "kind_of_order_is_decided_in_this_method": false}, "notes_on_the_results": {"notes": ["Electrons, whose edge lies at L: 280 mₑ in all directions. Their density-of-states mass, that of one band with both spins which would hold as many carriers as all their valleys do, is 43.0 mₑ. Two bands of one spin meet at the edge, to within 5 meV. The other spin's edge lies about 0.48 eV higher.", "Holes, whose edge lies at L: 130 mₑ in all directions. Their density-of-states mass, that of one band with both spins which would hold as many carriers as all their valleys do, is 17.6 mₑ. At the edge's own wavevector, the next band of its spin lies 0.58 eV lower. Among the states within 0.1 eV of the edge, that vertical distance falls to about 0.50 eV. The other spin's edge lies about 2.82 eV lower.", "The gap of these bands, 1.30 eV, is well under HSE06's, 3.50, so their edges may be other states than the real ones, or have other shapes.", "The remaining notes are on the crystal's structure and ground state.", "The magnetic order is undecided, since the lowest states are too close to rank with confidence.", "A distortion to a lower symmetry strains the crystal by up to 1.8% and shifts atoms by up to 0.01 Å, which is averaged out in the structure that is given."], "on_the_method": {"known_error": "We have no test on magnets or on bands as narrow as its electrons' and holes', whose masses depend strongly on the functional, and whose real carriers often hop as small polarons."}}, "run_times": {"this_property": ["r²SCAN single point with band energies, 2 runs (8 atoms, 6×6×6 k-mesh, spin-polarised): 29 s (bands at 28 k-points) and 33 s (bands at 44 k-points) on 4 vCPUs (Intel Xeon).", "r²SCAN single point with band energies, 2 runs (8 atoms, 6×6×6 k-mesh, bands at 320 k-points, spin-polarised): 20 to 21 s each on 16 vCPUs (Intel Xeon).", "BoltzTraP2, band interpolation and Boltzmann transport (8 atoms, 7 bands, 44 irreducible k-points): 7 s on 4 vCPUs (AMD EPYC).", "Together these used 16 vCPU-minutes."]}}